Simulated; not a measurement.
{"formula": "V12Sn3As", "space_group": "Pmmm", "property": "magnetic ground state among collinear orders", "method": {"name": "r²SCAN", "program": "dft", "known_error": "On metals of V to Ni other than oxides and halides in our tests, it told rightly whether a magnet has a net moment or is an antiferromagnet in 82 of 96, made strong magnets' net moments 14% too large on average, and gave moments to 13 of 22 that have no magnetic order. Its competing phases and elements may have used any of our builds. Put on one zero, their energies agreed within 0.13 meV per atom in nine of ten, but about one magnetic run in fifty ended in another state."}, "notes": ["The moments are spins alone, and a site's is that within a sphere whose radius is about 0.4 of its atom's shortest bond.", "A label such as V1 counts that element's sites, in the structure's order.", "The values with spin–orbit coupling rest on a further run, with no atom moved and the spins started along c. All the others leave it out.", "Plain r²SCAN's moments in the antiferromagnetic metals that we tested were about right where the measured ones are large, but 1 to 2 μB too high where those are about 2 μB or less. Plain r²SCAN also gives moments, small or large, to many metals that have no magnetic order."], "caution": "Some of these results are doubtful; see the notes after them.", "values": {"magnetic_order": "antiferromagnetic", "kind_of_order_is_decided_in_this_method": true, "net_moment_μB_per_formula_unit": 0.0, "site_moments_μB": {"V1": [1.12, -1.12], "V3": [1.04, -1.04], "V4": [0.36, -0.36], "V5": [0.23, -0.23]}, "with_spin_orbit": {"sizes_of_spin_moments_μB": {"V": {"from": 0.02, "to": 1.1}}}, "without_it_on_the_same_k_points": {"sizes_of_spin_moments_μB": {"V": {"from": 0.02, "to": 1.1}}}, "list_of_orders": [{"order": "the ground state's order (spins opposed in all of the V4–V4 pairs at 2.32 Å, none of the V5–V5 pairs at 2.36 Å and all of the V1–V1 pairs at 2.41 Å)", "energy_meV_per_magnetic_atom": -19.0}, {"order": "spins opposed in none of the V5–V5 pairs at 2.36 Å and all of the V1–V1 pairs at 2.41 Å (0.2 to 1.0 μB on only 2/3 of the V)", "energy_meV_per_magnetic_atom": -16.2}, {"order": "spins opposed in all of the V2–V2 pairs at 2.32 Å, all of the V4–V4 pairs at 2.32 Å, all of the V5–V5 pairs at 2.36 Å and all of the V1–V1 pairs at 2.41 Å", "energy_meV_per_magnetic_atom": -8.4}, {"order": "no moments", "energy_meV_per_magnetic_atom": 0}]}, "structure": {"cell": {"a": 4.895, "b": 4.897, "c": 9.804}, "sites": [["V", "2i", 0.2492, 0, 0], ["V", "2j", 0.2637, 0, 0.5], ["V", "2r", 0, 0.5, 0.1265], ["V", "2r", 0, 0.5, 0.3819], ["V", "4v", 0.5, 0.2572, 0.262], ["Sn", "1f", 0.5, 0.5, 0], ["Sn", "2q", 0, 0, 0.2525], ["As", "1h", 0.5, 0.5, 0.5]], "relaxed_in": "r²SCAN", "starting_structure": "a calculated one, made by putting other elements into a structure from the Materials Project or the Crystallography Open Database and relaxing it with the learned potential PET-OMat"}, "ground_state": {"method": "r²SCAN", "program": "dft", "energy_above_hull_meV_per_atom": 36}, "notes_on_the_results": {"notes": ["By their coarse meshes of k-points, the list's energies can be several meV off.", "Spins are opposed in all of the V1–V1 pairs at 2.44 Å and in all at 2.45 Å.", "This is the lowest state found from 47 collinear starts. The list's distances and energies, per magnetic atom, are from rougher runs with fewer k-points, on the structure relaxed from parallel spins. With the two compared states relaxed and with the full k-points, this state lies 24 meV per magnetic atom below the state without moments. The list leaves out further states, from −5.9 up. The atoms that count as magnetic here are 1/3 of the V."]}}